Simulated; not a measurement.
{"material": "Fe(110) on TaN(10−10) (tungsten carbide structure)", "family": "metal films on conducting carbides and nitrides", "design": {"metal": "Fe(110)", "substrate": "theta-TaN(10-10)"}, "interface": "Fe(110) on TaN(10−10) (tungsten carbide structure)", "metal_structure": "bcc", "model": "A clean film on a clean face, at 0 K. It is strained to a common cell with at least six of its atoms to a layer, and never to a smaller one or a multiple of that, even where the two lattices match, so it usually meets the face at many different sites. The work of adhesion is the work to part them, or twice the metal's surface energy if that is less. The contact angle follows from it by the Young–Dupré equation.", "method": "r²SCAN+rVV10 with PAW at 450 eV, in the DFT code. The learned potential PET-MAD searched for the face's reconstruction and the film's placing, and DFT relaxed the lowest that it found, with the ceramic's lower half held and the film's outer layers rigid. There is no dipole correction. Each material's crystal and surface energy, and an insulator's band edges, were calculated once beforehand, and aren't among this design's timed runs.", "check_against_measurements": {"summary": "The work of adhesion was compared with published wetting, mostly read at second hand (Samsonov 1980, Xiao 1996, Nicholas 1998, Frage 2002, and others). Nearly all is of liquid drops, whose works were divided by 0.78, the median ratio of the liquids' measured tensions to the calculated surface energies. Only six pairs on these crystals were scored, too few for a verdict. Changes between Ag, Cu, Co and Ni on TiN were 0.89 J/m² off, against 1.68 for predicting none. The one change of substrate was 2.7 J/m² off, against a single doubtful angle for Co on ZrN, so the least change is supported only for a change of metal. On TiN and TiC, Ag, Cu, Co and Sn came out 0.5 to 1.2 J/m² too high. Pairs that reacted in the laboratory or were disputed were left out, though some are allowed here, such as Co on TiC. The angle was not scored, and the height is unchecked. Those six are all on the rock salt structure. Two that were found later, Cu on Mo₂C and Ag on Ti₂SnC, were missed by 0.1 and 0.2 J/m². The second was calculated to wet fully, so its value is just twice silver's surface energy. The other structures are unchecked, as are films of Sb, Bi and compounds.", "properties": {"work of adhesion": {"bar": "missed, with an error in a change of 1.30 J/m² where at most 0.45 was allowed, on 4 independent changes where 8 were needed", "least_change_taken_as_resolved": "1.5 J/m²"}}}, "warnings": ["PET-MAD has no spin and distorts iron films, so this placing is little better than random. A defect left in the film can lower the work by about 0.25 J/m².", "The pair was screened for reactions by a potential with no spin, which can miss this metal's."], "work_of_adhesion_J_per_m2": 3.26, "work_to_part_J_per_m2": 3.26, "work_to_part_before_sides_relax_J_per_m2": 3.63, "work_to_part_by_PET_MAD_J_per_m2": 3.34, "given_back_as_sides_relax_J_per_m2": {"film": 0.13, "ceramic": 0.24}, "contact_angle_degrees": 81, "metal_surface_energy_J_per_m2": 2.84, "ceramic_surface_energy_mean_of_both_faces_J_per_m2": 2.44, "first_layer_above_highest_ceramic_atom_angstrom": 1.73, "first_layer_to_nearest_ceramic_atom": {"Fe–Ta": {"least_angstrom": 2.69, "mean_angstrom": 2.83, "film_atoms": 13, "film_atoms_near_the_least": 11, "near_means_within_angstrom": 0.35}, "Fe–N": {"least_angstrom": 1.91, "mean_angstrom": 2.12, "film_atoms": 13, "film_atoms_near_the_least": 11, "near_means_within_angstrom": 0.35}}, "in_the_top_angstrom_of_a_cell_of_the_bare_face": "1 N and 1 Ta", "area_angstrom2": 75.9, "film_principal_strains": [0.0347, -0.0203], "angle_as_laid_between_film_shortest_in_plane_bond_and_face_shortest_repeat_degrees": 15.5, "k_mesh": [3, 3, 1], "crystals": ["TaN is indexed in P-6m2, with a = 2.930 Å, c = 2.880 Å, as DFT relaxed it. It started from the Crystallography Open Database's entry 1538016, which PET-MAD relaxed first."], "structure_relaxed_by_PET_MAD": {"cell_angstrom": [[0.0, -8.64, 0.0], [8.789, -2.88, 0.0], [0.0, 0.0, 26.973]], "elements": ["Ta", "Ta", "Ta", "Ta", "Ta", "Ta", "Ta", "Ta", "Ta", "N", "N", "N", "N", "N", "N", "N", "N", "N", "Ta", "Ta", "Ta", "Ta", "Ta", "Ta", "Ta", "Ta", "Ta", "N", "N", "N", "N", "N", "N", "N", "N", "N", "Ta", "Ta", "Ta", "Ta", "Ta", "Ta", "Ta", "Ta", "Ta", "N", "N", "N", "N", "N", "N", "N", "N", "N", "Ta", "Ta", "Ta", "Ta", "Ta", "Ta", "Ta", "Ta", "Ta", "N", "N", "N", "N", "N", "N", "N", "N", "N", "Fe", "Fe", "Fe", "Fe", "Fe", "Fe", "Fe", "Fe", "Fe", "Fe", "Fe", "Fe", "Fe", "Fe", "Fe", "Fe", "Fe", "Fe", "Fe", "Fe", "Fe", "Fe", "Fe", "Fe", "Fe", "Fe", "Fe", "Fe", "Fe", "Fe", "Fe", "Fe", "Fe", "Fe", "Fe", "Fe", "Fe", "Fe", "Fe", "Fe", "Fe", "Fe", "Fe", "Fe", "Fe", "Fe", "Fe", "Fe", "Fe", "Fe", "Fe", "Fe"], "positions_angstrom": [[4.371, -1.457, 5.958], [1.441, -1.457, 5.958], [4.371, -7.217, 5.958], [1.441, -7.217, 5.958], [7.301, -10.097, 5.958], [4.371, -4.337, 5.958], [1.441, -4.337, 5.958], [7.301, -7.217, 5.958], [7.301, -4.337, 5.958], [5.835, -8.658, 5.5], [2.905, -8.658, 5.5], [5.835, -5.778, 5.5], [2.905, -5.778, 5.5], [8.764, -8.658, 5.5], [5.835, -2.898, 5.5], [2.905, -2.898, 5.5], [8.764, -5.778, 5.5], [8.764, -2.898, 5.5], [5.86, -8.641, 8.303], [2.93, -8.641, 8.303], [5.86, -5.761, 8.303], [2.93, -5.761, 8.303], [0.0, -5.761, 8.303], [5.86, -2.881, 8.303], [2.93, -2.881, 8.303], [0.0, -2.881, 8.303], [0.0, -0.001, 8.303], [4.395, -7.2, 9.175], [1.465, -7.2, 9.175], [4.395, -4.32, 9.175], [1.465, -4.32, 9.175], [7.325, -7.2, 9.175], [4.395, -1.44, 9.175], [1.465, -1.44, 9.175], [7.325, -4.32, 9.175], [7.325, -10.08, 9.175], [4.392, -8.641, 10.862], [1.464, -8.64, 10.87], [4.394, -5.762, 10.859], [1.466, -5.762, 10.855], [7.332, -8.639, 10.85], [4.394, -2.88, 10.855], [1.471, -2.878, 10.852], [7.328, -5.758, 10.859], [7.332, -2.88, 10.863], [5.858, -7.205, 11.699], [2.932, -7.214, 11.71], [5.861, -4.321, 11.695], [2.934, -4.318, 11.681], [0.004, -4.317, 11.68], [5.859, -10.076, 11.676], [2.93, -1.444, 11.697], [0.005, -1.435, 11.716], [0.01, -7.2, 11.709], [5.893, -8.651, 13.411], [2.914, -8.654, 13.441], [5.864, -5.774, 13.419], [2.918, -5.756, 13.401], [0.004, -5.767, 13.442], [5.854, -2.884, 13.406], [2.92, -2.883, 13.453], [0.043, -2.883, 13.418], [0.001, -0.009, 13.491], [4.399, -7.229, 14.269], [1.486, -7.182, 14.214], [4.389, -4.344, 14.118], [1.458, -4.328, 14.065], [7.354, -7.19, 14.122], [4.402, -1.422, 14.146], [1.497, -1.438, 14.168], [7.298, -4.359, 14.203], [7.296, -10.115, 14.024], [9.332, -18.237, 16.016], [9.966, -15.77, 15.959], [10.687, -13.19, 16.059], [11.681, -18.595, 15.708], [12.367, -16.216, 15.833], [13.046, -13.899, 15.824], [13.402, -11.593, 15.708], [14.054, -17.958, 15.982], [14.694, -15.608, 15.775], [15.595, -13.184, 15.847], [16.093, -19.494, 15.876], [7.649, -14.279, 15.712], [8.707, -12.015, 16.243], [8.061, -10.413, 17.731], [8.711, -16.678, 17.681], [9.236, -14.24, 17.55], [10.448, -11.203, 17.478], [10.982, -17.356, 17.54], [11.548, -14.897, 17.538], [12.417, -12.702, 17.627], [12.872, -19.005, 17.702], [13.61, -16.557, 17.718], [14.364, -14.21, 17.666], [14.849, -20.48, 17.643], [15.615, -18.09, 17.687], [16.062, -15.777, 17.632], [9.314, -17.842, 19.454], [9.99, -15.405, 19.454], [10.666, -12.968, 19.454], [11.342, -19.172, 19.454], [12.018, -16.735, 19.454], [12.695, -14.298, 19.454], [13.371, -11.861, 19.454], [14.047, -18.064, 19.454], [14.723, -15.627, 19.454], [15.399, -13.19, 19.454], [16.075, -19.393, 19.454], [7.962, -14.076, 19.454], [8.638, -11.639, 19.454], [7.962, -9.756, 21.472], [8.638, -15.959, 21.472], [9.314, -13.522, 21.472], [9.99, -11.085, 21.472], [10.666, -17.288, 21.472], [11.342, -14.852, 21.472], [12.018, -12.415, 21.472], [12.695, -18.618, 21.472], [13.371, -16.181, 21.472], [14.047, -13.744, 21.472], [14.723, -19.947, 21.472], [15.399, -17.51, 21.472], [16.075, -15.073, 21.472]]}, "structure_relaxed_by_DFT": {"cell_angstrom": [[0.0, -8.64, 0.0], [8.789, -2.88, 0.0], [0.0, 0.0, 26.973]], "elements": ["Ta", "Ta", "Ta", "Ta", "Ta", "Ta", "Ta", "Ta", "Ta", "N", "N", "N", "N", "N", "N", "N", "N", "N", "Ta", "Ta", "Ta", "Ta", "Ta", "Ta", "Ta", "Ta", "Ta", "N", "N", "N", "N", "N", "N", "N", "N", "N", "Ta", "Ta", "Ta", "Ta", "Ta", "Ta", "Ta", "Ta", "Ta", "N", "N", "N", "N", "N", "N", "N", "N", "N", "Ta", "Ta", "Ta", "Ta", "Ta", "Ta", "Ta", "Ta", "Ta", "N", "N", "N", "N", "N", "N", "N", "N", "N", "Fe", "Fe", "Fe", "Fe", "Fe", "Fe", "Fe", "Fe", "Fe", "Fe", "Fe", "Fe", "Fe", "Fe", "Fe", "Fe", "Fe", "Fe", "Fe", "Fe", "Fe", "Fe", "Fe", "Fe", "Fe", "Fe", "Fe", "Fe", "Fe", "Fe", "Fe", "Fe", "Fe", "Fe", "Fe", "Fe", "Fe", "Fe", "Fe", "Fe", "Fe", "Fe", "Fe", "Fe", "Fe", "Fe", "Fe", "Fe", "Fe", "Fe", "Fe", "Fe"], "positions_angstrom": [[4.371, -1.457, 5.958], [1.441, -1.457, 5.958], [4.371, -7.217, 5.958], [1.441, -7.217, 5.958], [7.301, -10.097, 5.958], [4.371, -4.337, 5.958], [1.441, -4.337, 5.958], [7.301, -7.217, 5.958], [7.301, -4.337, 5.958], [5.835, -8.658, 5.5], [2.905, -8.658, 5.5], [5.835, -5.778, 5.5], [2.905, -5.778, 5.5], [8.764, -8.658, 5.5], [5.835, -2.898, 5.5], [2.905, -2.898, 5.5], [8.764, -5.778, 5.5], [8.764, -2.898, 5.5], [5.86, -8.641, 8.303], [2.93, -8.641, 8.303], [5.86, -5.761, 8.303], [2.93, -5.761, 8.303], [0.0, -5.761, 8.303], [5.86, -2.881, 8.303], [2.93, -2.881, 8.303], [0.0, -2.881, 8.303], [0.0, -0.001, 8.303], [4.395, -7.2, 9.175], [1.465, -7.2, 9.175], [4.395, -4.32, 9.175], [1.465, -4.32, 9.175], [7.325, -7.2, 9.175], [4.395, -1.44, 9.175], [1.465, -1.44, 9.175], [7.325, -4.32, 9.175], [7.325, -10.08, 9.175], [4.399, -8.642, 10.859], [1.466, -8.637, 10.855], [4.398, -5.761, 10.863], [1.468, -5.759, 10.854], [7.324, -8.636, 10.853], [4.401, -2.88, 10.856], [1.467, -2.88, 10.845], [7.322, -5.757, 10.857], [7.327, -2.878, 10.858], [5.86, -7.2, 11.711], [2.935, -7.205, 11.709], [5.862, -4.318, 11.724], [2.939, -4.322, 11.698], [-0.003, -4.312, 11.688], [5.864, -10.078, 11.707], [2.936, -1.446, 11.689], [-0.003, -1.434, 11.699], [-0.0, -7.19, 11.705], [5.866, -8.641, 13.423], [2.934, -8.65, 13.404], [5.87, -5.76, 13.429], [2.926, -5.762, 13.414], [0.002, -5.744, 13.403], [5.855, -2.879, 13.423], [2.921, -2.88, 13.399], [0.019, -2.874, 13.399], [0.014, 0.009, 13.41], [4.407, -7.201, 14.163], [1.469, -7.192, 14.152], [4.376, -4.315, 14.213], [1.461, -4.315, 14.031], [7.338, -7.193, 14.128], [4.39, -1.448, 14.132], [1.479, -1.431, 14.043], [7.354, -4.322, 14.213], [7.314, -10.088, 14.123], [9.209, -18.293, 15.947], [9.946, -15.701, 15.914], [10.657, -13.026, 15.92], [11.413, -19.077, 15.932], [12.186, -16.689, 16.011], [12.784, -14.309, 15.907], [13.338, -11.966, 15.923], [14.014, -18.273, 15.972], [14.698, -15.802, 15.921], [15.389, -13.323, 15.947], [16.055, -19.628, 15.934], [7.816, -14.407, 15.932], [8.424, -12.032, 16.022], [7.922, -9.961, 17.978], [8.609, -16.171, 17.95], [9.276, -13.726, 17.932], [9.976, -11.262, 17.917], [10.66, -17.433, 17.919], [11.342, -14.976, 17.929], [12.015, -12.541, 17.943], [12.693, -18.754, 17.977], [13.382, -16.317, 17.995], [14.029, -13.889, 17.957], [14.703, -20.121, 17.972], [15.378, -17.704, 17.971], [16.019, -15.273, 18.002], [9.299, -18.01, 19.961], [9.975, -15.573, 19.961], [10.651, -13.136, 19.961], [11.328, -19.339, 19.961], [12.004, -16.902, 19.961], [12.68, -14.465, 19.961], [13.356, -12.028, 19.961], [14.032, -18.231, 19.961], [14.708, -15.794, 19.961], [15.384, -13.357, 19.961], [16.06, -19.56, 19.961], [7.947, -14.244, 19.961], [8.623, -11.807, 19.961], [7.947, -9.924, 21.98], [8.623, -16.127, 21.98], [9.299, -13.69, 21.98], [9.975, -11.253, 21.98], [10.651, -17.456, 21.98], [11.328, -15.019, 21.98], [12.004, -12.582, 21.98], [12.68, -18.785, 21.98], [13.356, -16.348, 21.98], [14.032, -13.911, 21.98], [14.708, -20.114, 21.98], [15.384, -17.677, 21.98], [16.06, -15.24, 21.98]]}, "run_times": ["search of a film's placings with PET-MAD (124 atoms): 173 s on 16 vCPUs (Intel Xeon).", "r²SCAN+rVV10 relaxation of a slab (124 atoms): 2,115 s on 60 vCPUs (AMD EPYC).", "r²SCAN+rVV10 relaxation of a slab, 4 runs (52 to 72 atoms): 35 to 414 s each on 16 vCPUs (AMD EPYC)."]}